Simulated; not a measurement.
{"formula": "Nb2Cr3Si", "space_group": "R-3m", "property": "electric field gradients and quadrupole couplings", "method": {"name": "r²SCAN", "program": "dft", "known_error": "In our tests on 74 crystals, 83 quadrupole couplings of various elements lay typically 10% from the measured ones, and within 25% four times in five, though small ones can be far off."}, "notes": ["The gradients are for atoms at rest. Vzz is the tensor's principal value of largest size. A coupling is the size of eQVzz/h, for the isotope's tabulated quadrupole moment Q (Stone, IAEA, INDC(NDS)-0833, 2021).", "The remaining notes are on the crystal's structure and ground state.", "r²SCAN puts the magnetic metals Cr, Fe and Co too low in energy beside many of their compounds, so one that has been made can seem unstable, most of all where that element is among its competing phases."], "caution": "Some of these results are doubtful; see the notes after them.", "values": {"sites": {"Nb": {"Vzz_1e21_V_per_m2": -3.29, "asymmetry": 0.0, "Vzz_axis": "along c (towards a neighbouring Nb)", "isotope": "93Nb", "quadrupole_coupling_size_MHz": 25.5, "highest_NQR_line_MHz": 4.24}, "Cr": {"Vzz_1e21_V_per_m2": 4.86, "asymmetry": 0.94, "isotope": "53Cr", "quadrupole_coupling_size_MHz": 17.6, "highest_NQR_line_MHz": 10.0}, "Si": {"Vzz_1e21_V_per_m2": -3.27, "asymmetry": 0.0}}}, "structure": {"cell": {"a": 4.819, "c": 12.254}, "sites": [["Nb", "6c", 0, 0, 0.3767], ["Cr", "9d", 0.5, 0, 0.5], ["Si", "3a", 0, 0, 0]], "relaxed_in": "r²SCAN", "starting_structure": "a calculated one from the Alexandria database"}, "ground_state": {"method": "r²SCAN", "program": "dft", "energy_above_hull_meV_per_atom": 111, "magnetic_order": "none"}, "notes_on_the_results": {"notes": ["By Löwdin's projections, Nb's d orbitals hold 4.30 electrons, and dxy + dx²−y² − (dxz + dyz)/2 − dz² is +0.02, with z along the axis of Vzz. These counts move charge from anions to cations, so they compare only between sites with like neighbours, and to about 0.03 electron. A positive imbalance makes Vzz more positive, but uneven p orbitals, which aren't counted, often outweigh it.", "At Cr and Si, a coarser mesh of k-points may change the gradient by up to a quarter, or by 0.04 × 10²¹ V/m² where it is small.", "Where the asymmetry is near 1, Vzz's sign and axis say little.", "The remaining notes are on the crystal's structure and ground state.", "Another structure of this formula, one from OQMD in space group P6_3/mmc, lies 17 meV per atom below the crystal."]}, "run_times": {"this_property": ["r²SCAN single point with electric field gradients (6 atoms, 17×17×17 k-mesh): 14 s on 16 vCPUs (Intel Xeon).", "r²SCAN single point with electric field gradients (6 atoms, 13×13×13 k-mesh): 18 s on 4 vCPUs (Intel Xeon).", "r²SCAN single point (6 atoms, 10×10×10 k-mesh): 21 s on 4 vCPUs (Intel Xeon).", "Together these used 6.3 vCPU-minutes."]}}